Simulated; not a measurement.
{"formula": "Sc6SnSi2Se3", "space_group": "C2/m", "property": "Mössbauer parameters", "of": {"nucleus": "119Sn"}, "method": {"name": "r²SCAN", "program": "dft", "known_error": "In our tests its isomer shifts missed 27 measured ones by 0.12 mm/s on average, and its splittings were typically a quarter off, and too large for tin(II)."}, "notes": ["The parameters are for atoms at rest. Velocities are for the γ ray of 23.87 keV. The splitting has the sign of eQVzz, for the excited level's tabulated quadrupole moment Q of −132 mb (Stone, IAEA, INDC(NDS)-0833, 2021).", "The isomer shift is against CaSnO₃ or SnO₂, from the density at the nucleus by a straight line that is fitted to the measured shifts of 27 sites. How well it ranks similar crystals hasn't been tested.", "Spin–orbit coupling is left out, which can move the gradients at and beside Sn. In our tests it moved some heavy elements' by next to nothing, and Bi's in Bi₂Se₃ by over half.", "Where the asymmetry is near 1, the signs and Vzz's axis say little."], "structure": {"cell": {"a": 17.241, "b": 3.877, "c": 7.964, "beta": 104.59}, "sites": [["Sc", "4i", 0.171, 0, 0.0981], ["Sc", "4i", 0.1722, 0, 0.5742], ["Sc", "4i", 0.4959, 0, 0.7378], ["Sn", "2a", 0, 0, 0], ["Si", "4i", 0.3335, 0, 0.6665], ["Se", "2c", 0, 0, 0.5], ["Se", "4i", 0.3342, 0, 0.1687]], "relaxed_in": "r²SCAN", "starting_structure": "a calculated one from the Alexandria database"}, "values": {"sites": {"Sn": {"isomer_shift_mm_per_s": 2.02, "quadrupole_splitting_mm_per_s": -0.87, "Vzz_1e21_V_per_m2": 9.27, "asymmetry": 0.92, "Vzz_axis": "along b"}}}, "ground_state": {"method": "r²SCAN", "program": "dft", "energy_above_hull_meV_per_atom": 70, "magnetic_order": "none"}, "notes_on_the_results": {"notes": ["By Löwdin's projections, Sn's valence shell holds 1.46 s and 3.36 p electrons, of which the p orbital along the axis of Vzz holds 1.04 electrons, and the two across it 1.16 each on average. These counts move charge from anions to cations, so they compare only between sites with like neighbours, and to about 0.03 electron. In our tests an imbalance of under 0.2 electron followed the gradient poorly. In a few test crystals an s electron was worth about +3.6 mm/s of shift, and a p electron −0.4."]}, "run_times": {"this_property": ["r²SCAN single point with electric field gradients, 2 runs (12 atoms): 16 s (405 k-points) and 27 s (756 k-points) on 16 vCPUs (Intel Xeon).", "r²SCAN single point (12 atoms, 405 k-points): 13 s on 16 vCPUs (AMD EPYC).", "Together these used 15 vCPU-minutes."]}}